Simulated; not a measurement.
{"formula": "Ag6SbBr12", "space_group": "R-3", "property": "Bader charges", "method": {"name": "r²SCAN+rVV10, with Bader's analysis of the density", "program": "our DFT code", "known_error": "In our tests on over 100 crystals, our DFT code's and VASP's mean charges of an element differed by 0.01 e in the median, and by about 0.3 e at most, in perchlorates, where our DFT code's match a calculation with all the electrons."}, "notes": ["Sites are numbered by element in the order of the structure's list, and are given only where an element's atoms differ by 0.05 e or more.", "A Bader charge is not an oxidation state: in a salt it's usually smaller, and in an alloy it also counts how the atoms share the space.", "Our own script averages the atoms' charges, and gives any maximum of the density on a bond between two like atoms of a non-metal or metalloid to those atoms.", "Electrons between the atoms, as in an electride, count as an atom's unless the density has a maximum there.", "The values leave out spin–orbit coupling."], "caution": "The crystal's structure or ground state is in some doubt; see the notes after the results.", "values": {"mean_charges_e": {"Ag": 0.6, "Sb": 1.47, "Br": -0.42}, "charges_of_unlike_sites_e": {"Br1": -0.39, "Br2": -0.46}, "mean_basin_volumes_Å3": {"Ag": 20.2, "Sb": 19.0, "Br": 32.2}}, "structure": {"cell": {"a": 11.816, "c": 13.076}, "sites": [["Ag", "18f", 0.0222, 0.2615, 0.6568], ["Sb", "3a", 0, 0, 0], ["Br", "18f", 0.0079, 0.1895, 0.3776], ["Br", "18f", 0.0007, 0.186, 0.874]], "relaxed_in": "r²SCAN+rVV10", "starting_structure": "a calculated one from the Alexandria database"}, "ground_state": {"method": "r²SCAN+rVV10", "program": "our DFT code", "energy_above_hull_meV_per_atom": 40, "magnetic_order": "none"}, "notes_on_the_results": {"notes": ["The remaining notes are on the crystal's structure and ground state.", "The crystal's relaxation moved far from the starting structure.", "The crystal's strongest bonds, judged by their lengths, formed layers before its relaxation, and now form a three-dimensional network.", "By the formula's charges, there are holes on its Ag or its anions, which r²SCAN+rVV10 may spread too far. So the real crystal may have moments or a gap, as most other salts with such holes do in our calculations."]}, "run_times": {"this_property": ["Our DFT code, r²SCAN+rVV10 single point with Bader charges (19 atoms, 196 k-points): 34 s on 16 vCPUs (Intel Xeon)."]}}